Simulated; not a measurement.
{"formula": "CeTiGe", "space_group": "I4/mmm", "property": "magnetic moments under pressure", "method": {"name": "r²SCAN, from cells of slightly less and more volume with the shape and atoms relaxed, at 0 K", "program": "dft", "known_error": "In our tests of r²SCAN on three strongly magnetic metals, the net moment's fall with pressure was within 12% of the measured one in two of them, but three times too small in YFe₂, and in 29 crystals whose d ln m/d ln V was 1 or more, another meta-GGA found no magnetic order in half, and typically differed by a factor of two in the rest."}, "notes": ["The remaining notes are on the crystal's structure and ground state.", "r²SCAN leaves the 4f electron of trivalent Ce at the Fermi level, which can make an insulator a metal. A partly filled 4f shell has several states in r²SCAN, and a calculation can end in one that is up to 0.1 eV per atom above the lowest.", "r²SCAN can give a metal moments that are too large, or that the real one lacks, and can choose the wrong order."], "values": {"log_moment_slope_with_log_volume": 0.32, "hydrostatic_bulk_modulus_GPa": 73.1}, "structure": {"cell": {"a": 4.17, "c": 15.804}, "sites": [["Ce", "4e", 0, 0, 0.1726], ["Ti", "4c", 0, 0.5, 0], ["Ge", "4e", 0, 0, 0.3837]], "relaxed_in": "r²SCAN", "starting_structure": "a calculated one from the Materials Project"}, "ground_state": {"method": "r²SCAN", "program": "dft", "energy_above_hull_meV_per_atom": 0, "magnetic_order": "ferromagnetic"}, "notes_on_the_results": {"notes": ["With 2% less and more volume (steps of 0.02 in ln V), and the shape and atoms relaxed, in the same magnetic order, the pressure changes by +1.52 and −1.40 GPa, which is a bulk modulus of 73.1 GPa. Each 1% of volume changes a by 0.32% and c by 0.36%.", "The integral of the spin density's size, which is 1.09 μB per atom, changes by −0.67% when squeezed and by +0.60% when stretched, so d ln m/d ln V is 0.32. The net moment changes by −0.012 and +0.010 μB per formula unit."]}, "run_times": {"this_property": ["r²SCAN relaxation in a fixed cell, 5 runs (6 atoms, 800 k-points, spin-polarised): from 39 s (1 step) to 77 s (3 steps) on 16 vCPUs (AMD EPYC), summing to 5.1 min."]}}